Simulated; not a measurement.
{"formula": "Zn(N3)2", "space_group": "C2", "property": "quasiparticle band gap", "method": {"name": "G₀W₀ from r²SCAN, without phonons or spin–orbit coupling, but for the values that name the coupling", "program": "dft", "known_error": "In our tests on 44 semiconductors without heavy atoms, none an oxide, G₀W₀ from r²SCAN missed the measured band gap by 0.15 eV on average, and was more often too wide."}, "notes": ["For the gap with spin–orbit coupling, each band edge is moved as the coupling moves it in r²SCAN.", "Excitons absorb light below this gap: by some tens of meV in a covalent semiconductor, by up to several tenths of an eV in an oxide, and by 1 to 4 eV where molecular ions or separate groups, such as NO₂⁻ or VO₄³⁻, hold them.", "The DFT code gives the quasiparticle levels, and our own scripts extrapolate them in plane waves and k-points and interpolate them onto a denser mesh of k-points.", "Coordinates of k are in the reciprocal axes of the conventional cell.", "The remaining notes are on the crystal's structure and ground state.", "r²SCAN makes azides too stable beside N₂. So an azide can seem stable though the real one would release energy by giving off N₂."], "caution": "Some of these results are doubtful; see the notes after them.", "structure": {"cell": {"a": 10.97, "b": 5.635, "c": 7.185, "beta": 117.37}, "sites": [["Zn", "4c", 0.1412, 0, 0.931], ["N", "2a", 0, 0.4399, 0], ["N", "2a", 0, 0.641, 0], ["N", "2a", 0, 0.8579, 0], ["N", "2b", 0, 0.1806, 0.5], ["N", "4c", 0.0848, 0.1899, 0.6738], ["N", "4c", 0.1555, 0.6727, 0.4965], ["N", "4c", 0.1875, 0.6871, 0.6706], ["N", "4c", 0.2191, 0.7072, 0.856]], "relaxed_in": "r²SCAN", "starting_structure": "a calculated one from the Materials Cloud three-dimensional crystals database, as copied in the data set Massive Atomic Diversity"}, "values": {"band_gap_eV": 6.7, "gap_type": "direct, or nearly so", "valence_top_at": "zone-boundary point k = (1, 0, 0)", "conduction_bottom_at": "zone-boundary point k = (1, 0, 0)", "least_direct_gap_eV": 6.7, "numerical_error_eV": 0.06, "quasiparticle_weight_at_valence_top": 0.79, "quasiparticle_weight_at_conduction_bottom": 0.8, "gap_between_the_same_states_in_r²SCAN_eV": 3.97, "gap_between_the_same_states_with_bare_exchange_eV": 12.4, "band_gap_with_spin_orbit_eV": 6.7, "least_direct_gap_with_spin_orbit_eV": 6.7}, "ground_state": {"method": "r²SCAN", "program": "dft", "energy_above_hull_meV_per_atom": 415, "band_gap_eV": 3.97, "magnetic_order": "none"}, "notes_on_the_results": {"notes": ["Other k-points, in another valley or along a flat band, lie so near an edge in energy that whether the gap is direct is too close to tell. Taken at face value, the conduction band is about as high at Γ as at the zone-boundary point k = (1, 0, 0).", "In r²SCAN the conduction-band bottom is at Γ, where G₀W₀'s band is too near its own bottom to tell which is lower.", "On 32 k-points, with the screening and the empty bands cut off at 100 eV, G₀W₀'s gap is an unconverged 6.66 eV. Extrapolating the mesh, from 16 and 32 points, changes that by −0.01 eV. Extrapolating the basis, by runs with harder PAW files and cutoffs of up to 260 eV on a coarser mesh, and by a remainder that is fitted to higher cutoffs in small cells, changes it by +0.05 eV. The numerical error is about ±0.06 eV, mostly from the basis.", "Spin–orbit coupling changes r²SCAN's gap by under 0.02 eV."]}, "run_times": {"this_property": ["G₀W₀@r²SCAN quasiparticle energies with their ground state, 4 runs (14 atoms): from 13 s (4 k-points, 490 bands, 100 eV screening cutoff) to 24 s (4 k-points, 999 bands, 165 eV screening cutoff) on 4 vCPUs, summing to 72 s.", "G₀W₀@r²SCAN quasiparticle energies with their ground state, 2 runs (14 atoms): 16 s (32 k-points, 490 bands, 100 eV screening cutoff) and 20 s (4 k-points, 1,928 bands, 260 eV screening cutoff) on 16 vCPUs (AMD EPYC).", "r²SCAN single point with band energies (14 atoms, 48 k-points, bands at 8 k-points): 5 s on 4 vCPUs (AMD EPYC 9R45).", "r²SCAN+SOC single point with band energies (14 atoms, 48 k-points, with a search for the band edges over many further k-points): 16 s on 16 vCPUs (Intel Xeon).", "Together these used 19 vCPU-minutes."]}}